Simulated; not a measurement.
{"formula": "TlZnInSe3", "space_group": "P2_1/m", "property": "Bader charges", "method": {"name": "r²SCAN+rVV10, with Bader's analysis of the density", "program": "our DFT code", "known_error": "In our tests on over 100 crystals, our DFT code's and VASP's mean charges of an element differed by 0.01 e in the median, and by about 0.3 e at most, in perchlorates, where our DFT code's match a calculation with all the electrons."}, "notes": ["A Bader charge is not an oxidation state: in a salt it's usually smaller, and in an alloy it also counts how the atoms share the space.", "Our own script averages the atoms' charges, and gives any maximum of the density on a bond between two like atoms of a non-metal or metalloid to those atoms.", "The values leave out spin–orbit coupling.", "The remaining notes are on the crystal's structure and ground state.", "Without spin–orbit coupling, a narrow gap in r²SCAN+rVV10 of a compound of Sb, Te, Hg or Tl can be too wide as well as too narrow."], "structure": {"cell": {"a": 8.779, "b": 3.96, "c": 9.494, "beta": 105.71}, "sites": [["Tl", "2e", 0.2056, 0.25, 0.2392], ["Zn", "2e", 0.0812, 0.25, 0.6045], ["In", "2e", 0.6653, 0.25, 0.122], ["Se", "2e", 0.1174, 0.25, 0.8691], ["Se", "2e", 0.5318, 0.25, 0.8297], ["Se", "2e", 0.7902, 0.25, 0.4684]], "relaxed_in": "r²SCAN+rVV10", "starting_structure": "a calculated one from the Alexandria database"}, "values": {"mean_charges_e": {"Tl": 0.61, "Zn": 0.77, "In": 1.22, "Se": -0.87}, "mean_basin_volumes_Å3": {"Tl": 30.2, "Zn": 13.3, "In": 17.1, "Se": 31.8}}, "ground_state": {"method": "r²SCAN+rVV10", "program": "our DFT code", "energy_above_hull_meV_per_atom": 62, "magnetic_order": "none"}, "run_times": {"this_property": ["Our DFT code, r²SCAN+rVV10 single point with Bader charges (12 atoms, 120 k-points): 8 s on 16 vCPUs (AMD EPYC)."]}}